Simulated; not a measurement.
{"molecule": "BH2(NMe2)", "what": "The cross section and rate for the ionisation of (dimethylamino)borane by electrons, with its polarisability, in the gas", "formula": "C2H8BN", "ligands": {"NMe2": "dimethylamido"}, "about": "Each species is calculated as one molecule in vacuum, in its lowest form found. Molecules are chosen to fill series, and some have never been made.", "series": ["The ions of MH2(NMe2), in the gas", "The ions of B(NMe2)X2, in the gas", "The ions of BH2X, in the gas", "The ions of BHₙ(NMe2), in the gas", "The ions of BH₃₋ₙ(NMe2)ₙ, in the gas"], "method": {"structure": "The lowest form found of the neutral, a singlet, from starts that the learned potential OrbMol-v2 proposed. It was relaxed in ωB97X-D3(BJ), in PySCF.", "cross_section": "The binary-encounter-Bethe (BEB) model of Kim and Rudd (Phys. Rev. A 50, 3954), a formula with no fitted constant, on the binding and kinetic energies of Hartree–Fock orbitals from PySCF 2.15.1. Those are in def2-TZVP. The level with the largest share (100%) of the orbital that ωB97X-D3(BJ)'s ion lacks is moved to ωB97M-V's vertical ionisation energy, as is any that lies above that, and the others keep Hartree–Fock's energies, which are often too deep. The rates depend strongly on those levels, so they're rougher than the peak. It's the total over all the ions that a collision gives, but leaves out excitation followed by autoionisation. Orbitals of like energies are listed together.", "on_G₀W₀'s_levels": "The same sum, on ωB97X-D3(BJ)'s orbitals in that basis, with their binding energies from PySCF's G₀W₀ (density-fitted, by analytic continuation), and with no level moved. Each estimates a band of the photoelectron spectrum, without spin–orbit coupling, though beyond about 20 eV a real band often breaks up into satellites. Levels that DFT puts deeper than 40 eV only keep DFT's energies, and are marked so. A level's make-up is Löwdin's, in the free atoms' orbitals.", "dipole_and_polarisability": "ωB97M-V without its VV10 term, in PySCF, with all electrons in x2c-TZVPPall and diffuse functions. The polarisability is the electronic part alone, from the dipole in small static fields."}, "checks_against_measurements": ["On 13 measured peak cross sections of main-group molecules (etchants, CO2 and halides of Si, Ga, Ge and Sn), BEB on Hartree–Fock's levels is off by a mean of 1.54 Å² (20.6%), and it misses the limits that were set beforehand (20% in values, 50% in their differences, and 85% of those with the right sign). Its mean signed error is -9.8%, and its largest is 3.71 Å². Its differences between related molecules are 38% off, and 10 of the 11 that are clearly not zero have the right sign. On those 13, BEB on G₀W₀'s levels is off by 22.7%, and misses the limits too. On 7 more (alcohols, oxides of nitrogen and C2H2), which are too few to judge, the two are off by 12.5% and 20.6%, or 16.1% and 19.5% with a rough value for SiMe4.", "The rates, and the cross sections away from the peak, aren't checked.", "On 240 measured photoelectron bands up to 20 eV, of 50 small closed-shell molecules with no metal (matched in order), G₀W₀ is off by a mean of 0.24 eV (1.6%) and at most 1.0 eV, which passes the limit of 3% that was set beforehand. On 58 measured first bands of closed shells, many with heavy atoms, G₀W₀ is off by a mean of 0.15 eV (1.3%) and at most 0.5 eV, which passes the limit of 3% that was set beforehand. Radicals' aren't checked.", "On 16 measured polarisabilities (of hydrides, halides, three metallocenes and OsO4), ωB97M-V is off by a mean of 0.31 Å³ (3.6%), which passes the limit of 6% that was set beforehand, as do its trends. It had no case like this one, so this counts as unchecked."], "vertical_ionisation_energy_eV": {"ωB97M-V": 9.62, "PBE0-D3(BJ)": 9.5, "r²SCAN-D4": 9.42, "B2GP-PLYP-D3(BJ)": 9.63, "CCSD(T)": 9.75}, "Hartree–Fock_orbitals_[binding_eV,kinetic_eV,electrons]": [[10.4, 38.1, 2, "moved to the ionisation energy"], [12.4, 23.1, 2], [14.1, 34.1, 4], [14.9, 27.7, 2], [15.8, 25.2, 2], [17.0, 32.5, 2], [17.1, 26.4, 2], [19.1, 33.0, 2], [24.0, 39.6, 2], [26.2, 37.1, 2], [33.1, 48.2, 2], [206.1, 296.6, 2], [306.2, 435.9, 4], [423.4, 601.8, 2]], "BEB_cross_section_Å²": {"10 eV": 0.0481, "12 eV": 0.317, "15 eV": 1.02, "20 eV": 3.13, "30 eV": 6.5, "50 eV": 9.35, "70 eV": 9.99, "100 eV": 9.77, "200 eV": 7.76, "500 eV": 4.55, "1000 eV": 2.76}, "its_peak": {"eV": 76, "Å²": 10.0}, "BEB_rate_coefficient_for_Maxwellian_electrons_m³_per_s": {"kT = 2 eV": {"value": 1.9e-16, "with_the_methods'_highest_and_lowest_ionisation_energies": [1.8e-16, 2.1e-16]}, "kT = 3 eV": {"value": 1.6e-15, "with_the_methods'_highest_and_lowest_ionisation_energies": [1.6e-15, 1.7e-15]}, "kT = 5 eV": {"value": 1.1e-14, "with_the_methods'_highest_and_lowest_ionisation_energies": [1.1e-14, 1.2e-14]}, "kT = 10 eV": {"value": 6.4e-14, "with_the_methods'_highest_and_lowest_ionisation_energies": [6.3e-14, 6.5e-14]}}, "on_G₀W₀'s_levels": {"G₀W₀_levels_[binding_eV,kinetic_eV,electrons,make-up]": [[9.9, 38.6, 2, "59% N 2p"], [11.8, 23.3, 2, "49% H 1s, 39% B 2p"], [13.3, 35.4, 2, "29% H 1s, 25% N 2p"], [13.6, 33.9, 2, "54% C 2p, 33% H 1s"], [14.3, 28.3, 2, "59% C 2p, 38% H 1s"], [15.0, 26.1, 2, "43% H 1s, 29% C 2p"], [16.0, 33.7, 2, "41% C 2p, 28% N 2p"], [16.1, 26.8, 2, "50% C 2p, 24% H 1s"], [17.7, 33.7, 2, "28% C 2p, 27% N 2p"], [21.5, 40.7, 2, "28% H 1s, 24% C 2s"], [23.4, 38.3, 2, "47% C 2s, 31% H 1s"], [28.5, 48.9, 2, "46% N 2s, 22% C 2s"], [185.6, 296.1, 2, "99% B 1s", "DFT's"], [280.2, 435.5, 4, "99% C 1s", "DFT's"], [392.4, 601.3, 2, "100% N 1s", "DFT's"]], "BEB_cross_section_Å²": {"10 eV": 0.00877, "12 eV": 0.27, "15 eV": 1.17, "20 eV": 3.6, "30 eV": 7.26, "50 eV": 10.2, "70 eV": 10.8, "100 eV": 10.5, "200 eV": 8.31, "500 eV": 4.85, "1000 eV": 2.93}, "its_peak": {"eV": 74, "Å²": 10.8}, "BEB_rate_coefficient_for_Maxwellian_electrons_m³_per_s": {"kT = 2 eV": 1.9e-16, "kT = 3 eV": 1.8e-15, "kT = 5 eV": 1.3e-14, "kT = 10 eV": 7.1e-14}, "agreement": "Its first level, at 9.92 eV, is 3% above ωB97M-V's vertical ionisation energy. Its peak is 8% above that on Hartree–Fock's levels, and its rate at kT = 3 eV is 9% above theirs."}, "in_ωB97M-V": {"dipole_moment_D": 1.96, "mean_polarisability_Å³": 7.65}, "atoms_in_ωB97X-D3(BJ)_Å": "B 0.000 0.000 0.000; H -0.902 -0.789 0.024; H 0.241 0.659 -0.972; C 0.585 -0.593 2.360; N 0.790 0.155 1.131; C 1.907 1.081 1.208; H -0.262 -1.268 2.244; H 0.385 0.085 3.198; H 1.476 -1.181 2.610; H 2.012 1.611 0.262; H 1.749 1.813 2.009; H 2.840 0.547 1.421", "run_times": ["ωB97X-D3(BJ) relaxations of a neutral species, with its vibrations, and its single points in four functionals and with spin–orbit coupling, and its ions at that structure, its Hartree–Fock orbitals and its dipole in small fields, in PySCF (12 atoms): 330 s on 4 vCPUs (Intel Xeon).", "ωB97X-D3(BJ) single points of a neutral and its cation, with the neutral's Hartree–Fock orbitals and G0W0 levels, in PySCF (12 atoms): 21 s on 4 vCPUs (AMD EPYC)."]}